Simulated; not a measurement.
{"material": "amorphous SiO₂/largely crystalline HfO₂ with an oxide layer of V, at 3.6×10¹⁴ cations/cm²", "family": "thinner and thicker dipole layers between amorphous silica and largely crystalline hafnia", "design": {"dopant": "V", "codopant": null, "share": 50, "cations": 4}, "added_cations_1e14_per_cm2": {"V": 3.63}, "method": "Learned potentials made this structure. NEP89 quenched the two films, and PET-MAD relaxed them, and then, with every mass set to 25 u, melted the middle of the stack at 5000 K, held it at 3200 K for 4.5 ps, cooled it to 1400 K in 9 ps and then to 100 K, and relaxed it. r²SCAN at 500 eV (PAW, Γ point, dipole correction) then relaxed it for up to 12 steps, towards 0.12 eV/Å. Atoms tagged 0 stayed where the potentials put them, and those tagged 2 moved as one body. The undoped stacks' and crystalline oxides' values were calculated beforehand in the DFT code, with the same PAW files. A threshold shift is the vacuum step of a blank, which is the same stack with a layer of HfO₂, less this stack's. The blank's layer has as many cations as this one. What HSE06 adds to the blank is taken from a blank with eight. No cell was tested for whether bonds still join the silica to the hafnia.", "check_against_measurements": "At this dose the method failed its check. With La, Al and Y, mean shifts from the blank were 0.165 V off, where predicting no shift gives 0.166, though the three came out in the measured order. From the stack with no layer, which wasn't the check's zero, they were 0.05 V off. The measured values were interpolated or scaled from other doses, and the other elements and quantities are unchecked at this one. No measured shift was compared for V.", "limits": "There is no silicon channel, gate metal or fixed charge, and the layer was put at the interface by hand. The potentials have no explicit long-range electrostatics. PET-MAD's energies favour large dipoles more than r²SCAN's do, so it probably exaggerates differences between layers. The slab's free faces can set its gap. The melt's height is fixed by an assumed volume for each oxide, which the added thickness mostly repeats.", "note": "This is one small glass. Its step scatters from glass to glass by 0.6 to 1.2 V, depending on the layer, so only the mean of many is a prediction. A state's shares are as the DFT code divides it among the atoms, and another division would give other shares.", "zero_of_the_shifts": "The blank only adds HfO₂ to HfO₂, which should shift nothing, yet its vacuum step lies 0.21 ± 0.05 V from that of the stack with no layer, for an unknown cause. So the zero of these shifts is unsure by about that much, and those from the blank were mostly more negative than the measured ones. This layer's mean shift is negative from the blank and positive from the stack with no layer, so the calculation doesn't show which way it moves a threshold.", "threshold_shift_of_all_cells_V": {"mean": -0.183, "standard_error": 0.064, "cells": 127, "mean_from_the_stack_with_no_layer": 0.032}, "r2SCAN": {"vacuum_step_hafnia_less_silica_eV": -1.479, "slab_gap_eV": 1.957, "highest_filled_state_shares": {"Si": 0.01, "O": 0.94, "Hf": 0.05, "V": 0.01}, "lowest_empty_state_shares": {"Si": 0.0, "O": 0.26, "Hf": 0.01, "V": 0.73}, "threshold_shift_V": 0.327, "largest_force_left_eV_per_angstrom": 0.116, "dopants": {"V": {"effective_coordination_number": 4.4, "oxygen_bond_angstrom": 1.758, "share_of_its_oxygens_on_Si": 0.19, "share_of_its_oxygens_on_Hf": 0.62}}, "Si_O_Si_bridges": 43, "oxygens_on_one_Si": 10, "O_O_bonds": 0}, "structure_from_the_learned_potentials": {"cell_angstrom": [10.5, 10.5, 29.0], "elements": "Si O O O O Si O Si O O O O O O O O Si O O O O Si Si O Si Si Si Si O O O O O O O O O Si O O O Si Si O O O Si O Si Si Si Si O O Si O O O O O O O Si Si O O Si Si O Si O O Hf O O O Hf O O Hf O Hf Hf Hf O O O Hf Hf Hf O O O O O O O O O O O Hf O Hf Hf O O O Hf Hf O Hf O Hf O O O O O Hf Hf O O O O O Hf O O O O Hf Hf O Hf O O O O O O O Hf Hf O O V V O V O V O O O O O O", "tags": "11111001100110100000000001110111011111111100100110011011011010110000000121211111112121121212121212212222112111111121222221222111221221112222122211111111111111", "positions_angstrom": [[0.867, 6.295, 11.463], [8.6, 4.256, 13.406], [9.483, 10.22, 15.398], [6.538, 8.518, 14.721], [5.024, 1.395, 12.155], [8.188, 0.898, 7.108], [1.486, 5.811, 5.46], [3.599, 1.536, 11.388], [5.927, 2.992, 13.875], [5.612, 6.841, 7.456], [10.018, 4.666, 8.719], [9.884, 5.718, 11.719], [1.72, 3.803, 18.135], [2.063, 1.444, 8.08], [9.08, 9.03, 10.441], [3.98, 1.221, 6.131], [5.26, 0.381, 6.702], [0.76, 6.857, 7.775], [5.217, 0.581, 8.302], [10.128, 4.132, 6.212], [8.543, 2.496, 7.435], [6.962, 6.324, 8.255], [1.515, 7.2, 6.369], [6.756, 0.891, 6.296], [4.861, 9.972, 9.41], [3.256, 4.478, 11.96], [0.605, 1.341, 11.742], [8.581, 0.995, 15.805], [9.312, 0.175, 6.134], [3.81, 0.304, 10.33], [7.101, 6.016, 15.807], [3.33, 3.144, 10.978], [3.102, 7.544, 6.582], [0.721, 7.891, 11.666], [10.391, 2.51, 12.599], [4.554, 5.362, 11.528], [6.296, 9.456, 10.066], [8.542, 5.653, 12.619], [1.237, 9.911, 10.12], [0.358, 1.698, 10.106], [6.299, 5.457, 9.449], [8.969, 2.685, 13.367], [1.259, 4.335, 6.173], [4.125, 8.691, 8.717], [1.461, 5.9, 10.013], [7.865, 5.227, 7.389], [2.407, 1.551, 6.449], [8.386, 6.912, 13.62], [2.292, 2.452, 18.825], [0.943, 5.465, 8.596], [9.067, 4.085, 7.468], [7.8, 9.159, 9.442], [9.098, 2.245, 14.921], [0.387, 9.993, 7.999], [0.082, 9.258, 11.071], [7.813, 1.852, 12.548], [1.448, 0.438, 5.753], [10.386, 10.441, 12.176], [2.024, 5.528, 12.287], [7.754, 7.709, 8.687], [7.19, 5.804, 11.772], [8.077, 10.421, 8.454], [6.05, 5.012, 10.97], [6.273, 2.402, 12.435], [0.643, 8.482, 5.816], [5.111, 9.277, 6.377], [0.287, 9.986, 6.376], [4.492, 8.036, 7.26], [2.027, 2.975, 5.716], [0.948, 0.635, 9.0], [1.867, 4.512, 7.676], [3.446, 2.854, 15.864], [8.484, 9.721, 22.002], [5.707, 0.991, 17.487], [4.603, 9.714, 23.488], [8.832, 6.608, 19.856], [7.541, 2.987, 18.091], [6.332, 3.429, 16.517], [7.05, 0.692, 15.412], [2.579, 5.704, 17.998], [6.03, 2.752, 19.494], [4.456, 8.031, 19.262], [0.649, 0.959, 23.099], [9.873, 0.639, 19.254], [7.369, 0.972, 21.719], [8.792, 2.568, 19.848], [0.827, 2.134, 19.508], [5.9, 0.967, 23.112], [7.592, 8.096, 19.038], [3.241, 6.205, 22.008], [3.467, 9.806, 19.88], [1.794, 9.707, 23.526], [7.235, 8.39, 17.102], [4.603, 6.208, 23.49], [4.533, 0.208, 15.139], [1.796, 6.204, 23.527], [0.828, 9.674, 19.717], [7.048, 6.22, 23.54], [1.798, 2.705, 23.526], [0.873, 5.804, 19.256], [4.653, 4.464, 21.525], [0.651, 7.957, 23.103], [4.649, 0.962, 21.527], [0.65, 4.457, 23.102], [2.156, 9.754, 18.054], [4.765, 5.08, 15.216], [4.606, 2.716, 23.481], [9.209, 4.095, 17.822], [5.318, 1.986, 15.459], [0.228, 7.68, 19.636], [4.112, 9.181, 17.484], [4.896, 0.866, 19.299], [2.184, 1.231, 12.125], [10.342, 4.038, 19.326], [9.896, 0.971, 21.515], [3.456, 2.699, 19.92], [9.9, 7.966, 21.519], [4.653, 7.956, 21.53], [9.853, 9.72, 23.473], [5.9, 4.467, 23.114], [8.486, 6.22, 22.008], [4.248, 4.445, 17.937], [7.371, 7.968, 21.722], [7.049, 2.718, 23.534], [7.046, 9.718, 23.532], [8.565, 9.719, 19.894], [5.292, 4.765, 19.595], [5.963, 9.486, 19.382], [2.122, 0.957, 21.711], [9.855, 6.215, 23.481], [8.611, 1.31, 17.439], [8.484, 2.721, 22.004], [3.239, 9.708, 22.009], [4.816, 6.677, 17.335], [5.693, 9.693, 16.327], [3.615, 6.076, 19.864], [9.898, 4.469, 21.519], [2.127, 7.955, 21.718], [7.371, 4.474, 21.724], [2.123, 4.456, 21.713], [2.975, 1.182, 18.082], [9.857, 2.717, 23.475], [5.902, 7.964, 23.117], [3.239, 2.708, 22.004], [3.221, 3.814, 13.445], [0.358, 0.125, 17.524], [10.277, 9.027, 16.442], [3.264, 4.332, 15.112], [6.287, 3.428, 11.169], [7.759, 7.47, 15.162], [2.234, 5.424, 15.995], [5.774, 5.333, 16.769], [2.241, 7.74, 18.566], [6.069, 6.822, 19.641], [1.4, 8.782, 16.238], [9.47, 7.702, 15.66], [9.734, 8.285, 18.037], [6.799, 5.011, 18.224]]}, "structure_after_r2SCAN": {"cell_angstrom": [10.5, 10.5, 29.0], "elements": "Si O O O O Si O Si O O O O O O O O Si O O O O Si Si O Si Si Si Si O O O O O O O O O Si O O O Si Si O O O Si O Si Si Si Si O O Si O O O O O O O Si Si O O Si Si O Si O O Hf O O O Hf O O Hf O Hf Hf Hf O O O Hf Hf Hf O O O O O O O O O O O Hf O Hf Hf O O O Hf Hf O Hf O Hf O O O O O Hf Hf O O O O O Hf O O O O Hf Hf O Hf O O O O O O O Hf Hf O O V V O V O V O O O O O O", "tags": "11111001100110100000000001110111011111111100100110011011011010110000000121211111112121121212121212212222112111111121222221222111221221112222122211111111111111", "positions_angstrom": [[1.013, 6.268, 11.493], [8.707, 4.184, 13.52], [10.326, 10.386, 15.833], [7.271, 8.516, 15.176], [5.156, 1.46, 12.32], [8.188, 0.898, 7.108], [1.486, 5.811, 5.46], [3.751, 1.594, 11.514], [6.166, 2.84, 14.215], [5.612, 6.841, 7.456], [10.018, 4.666, 8.719], [10.093, 5.616, 11.865], [2.563, 3.818, 18.645], [2.063, 1.444, 8.08], [9.126, 9.049, 10.421], [3.98, 1.221, 6.131], [5.26, 0.381, 6.702], [0.76, 6.857, 7.775], [5.217, 0.581, 8.302], [10.128, 4.132, 6.212], [8.543, 2.496, 7.435], [6.962, 6.324, 8.255], [1.515, 7.2, 6.369], [6.756, 0.891, 6.296], [4.861, 9.972, 9.41], [3.531, 4.634, 12.179], [0.703, 1.325, 11.742], [9.263, 1.08, 16.1], [9.312, 0.175, 6.134], [3.956, 0.389, 10.41], [7.867, 6.02, 16.323], [3.532, 3.245, 11.286], [3.102, 7.544, 6.582], [0.779, 7.866, 11.613], [10.506, 2.504, 12.584], [4.791, 5.515, 11.641], [6.305, 9.439, 10.048], [8.78, 5.615, 12.799], [1.299, 9.91, 10.096], [0.394, 1.689, 10.118], [6.482, 5.493, 9.582], [9.166, 2.635, 13.481], [1.259, 4.335, 6.173], [4.125, 8.691, 8.717], [1.501, 5.833, 10.019], [7.865, 5.227, 7.389], [2.407, 1.551, 6.449], [8.89, 6.764, 13.943], [3.15, 2.461, 19.314], [0.943, 5.465, 8.596], [9.067, 4.085, 7.468], [7.816, 9.156, 9.442], [9.547, 2.247, 15.011], [0.387, 9.993, 7.999], [0.141, 9.244, 11.044], [7.956, 1.782, 12.767], [1.448, 0.438, 5.753], [10.492, 10.416, 12.17], [2.236, 5.616, 12.321], [7.754, 7.709, 8.687], [7.438, 5.94, 11.958], [8.077, 10.421, 8.454], [6.295, 5.121, 11.15], [6.435, 2.402, 12.698], [0.643, 8.482, 5.816], [5.111, 9.277, 6.377], [0.287, 9.986, 6.376], [4.492, 8.036, 7.26], [2.027, 2.975, 5.716], [0.948, 0.635, 9.0], [1.867, 4.512, 7.676], [4.065, 2.937, 16.17], [9.373, 9.709, 22.505], [6.497, 0.958, 17.984], [5.492, 9.702, 23.991], [9.69, 6.625, 20.344], [8.381, 3.043, 18.536], [7.101, 3.416, 16.934], [7.729, 0.667, 15.837], [3.434, 5.711, 18.47], [6.898, 2.741, 19.968], [5.295, 8.017, 19.767], [1.538, 0.948, 23.602], [10.72, 0.666, 19.782], [8.258, 0.96, 22.222], [9.655, 2.536, 20.308], [1.696, 2.13, 20.012], [6.79, 0.955, 23.616], [8.405, 8.092, 19.526], [4.13, 6.193, 22.511], [4.301, 9.802, 20.377], [2.683, 9.695, 24.029], [7.953, 8.405, 17.64], [5.492, 6.197, 23.993], [5.195, 0.198, 15.707], [2.684, 6.192, 24.03], [1.672, 9.68, 20.185], [7.937, 6.209, 24.043], [2.687, 2.694, 24.029], [1.726, 5.819, 19.77], [5.542, 4.452, 22.028], [1.54, 7.946, 23.606], [5.538, 0.95, 22.03], [1.539, 4.445, 23.605], [2.986, 9.749, 18.524], [5.517, 5.112, 15.651], [5.495, 2.704, 23.984], [10.047, 4.171, 18.355], [5.919, 1.984, 15.959], [1.045, 7.692, 20.09], [4.942, 9.161, 18.009], [5.759, 0.841, 19.802], [2.283, 1.251, 12.125], [11.21, 4.058, 19.825], [10.785, 0.96, 22.018], [4.314, 2.698, 20.416], [10.79, 7.954, 22.022], [5.542, 7.945, 22.033], [10.742, 9.709, 23.976], [6.789, 4.455, 23.618], [9.375, 6.208, 22.511], [5.054, 4.358, 18.417], [8.26, 7.957, 22.225], [7.938, 2.706, 24.038], [7.935, 9.706, 24.035], [9.455, 9.704, 20.377], [6.101, 4.72, 20.058], [6.806, 9.481, 19.939], [3.011, 0.945, 22.214], [10.744, 6.203, 23.984], [9.4, 1.481, 17.699], [9.373, 2.709, 22.507], [4.128, 9.696, 22.512], [5.512, 6.599, 17.831], [6.487, 9.685, 16.792], [4.452, 6.064, 20.357], [10.787, 4.457, 22.022], [3.016, 7.944, 22.221], [8.26, 4.462, 22.227], [3.012, 4.445, 22.216], [3.801, 1.183, 18.562], [10.746, 2.705, 23.978], [6.791, 7.952, 23.62], [4.128, 2.697, 22.507], [3.679, 4.235, 13.756], [1.123, 0.128, 18.02], [11.042, 9.152, 16.904], [3.971, 4.456, 15.466], [6.49, 3.552, 11.528], [8.489, 7.436, 15.503], [3.024, 5.49, 16.467], [6.543, 5.293, 17.208], [3.051, 7.746, 19.028], [6.905, 6.808, 20.115], [2.14, 8.833, 16.672], [10.086, 7.894, 15.982], [10.56, 8.266, 18.435], [7.582, 5.005, 18.679]]}, "run_times": ["melt and quench of 2 cells with the learned potential PET-MAD, 64 runs (158 atoms): 4,164 to 5,514 s each on 4 vCPUs (AMD EPYC).", "r²SCAN relaxation, 128 runs (158 atoms): 107 to 878 s each on 16 vCPUs (AMD EPYC, Intel Xeon).", "HSE06 single point, 4 runs (158 atoms): 490 to 1,251 s each on 16 vCPUs (AMD EPYC, Intel Xeon)."]}